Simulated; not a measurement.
{"formula": "Ba2Ag4Au3In", "space_group": "P-4m2", "property": "optical response and colour of a metal", "method": {"name": "r²SCAN", "program": "dft", "known_error": "In our tests on 21 metals, its reflectance near 633 nm missed the measured one by 4 percentage points in the median, but by 19 to 28 in copper, TiN and AuAl₂, and in an earlier test by 38 in VN."}, "notes": ["The spectrum is that of independent particles, without local fields or spin–orbit coupling. The free electrons' damping isn't calculated, but taken as 0.1 eV. The transitions between bands are smeared by 0.1 eV, and their lifetimes, which would smooth peaks and dips, are left out.", "A reflectance is a flat surface's at normal incidence, and the colour is that of its mirror reflection in daylight. They and ε are means over polarisations. The film is free-standing and has that mean ε, and the sunlight is AM1.5G. The sphere is far smaller than the wavelength, and a value for a range is a mean over photon energy.", "r²SCAN puts the filled d bands of Ag and Au too high, so any transitions from them begin too low, in a true metal by some tenths of an eV.", "The lowest plasmon is taken as the first energy at which ε₁ rises through zero with an ε₂ under 2, or under 5 if that zero is sharp. The strongest peak of energy loss can lie far higher."], "structure": {"cell": {"a": 4.457, "c": 12.471}, "sites": [["Ba", "2g", 0, 0.5, 0.2403], ["Ag", "1a", 0, 0, 0], ["Ag", "1b", 0.5, 0.5, 0], ["Ag", "2g", 0, 0.5, 0.6405], ["Au", "1c", 0.5, 0.5, 0.5], ["Au", "2g", 0, 0.5, 0.8604], ["In", "1d", 0, 0, 0.5]], "relaxed_in": "r²SCAN", "starting_structure": "a calculated one from the Alexandria database"}, "values": {"unscreened_plasma_energy_of_free_electrons_eV": 4.07, "least_unscreened_plasma_energy_over_polarisations_eV": 3.95, "polarisation_of_plasmon_and_onset": "none, as they are those of the mean ε", "lowest_plasmon_eV": 7.54, "interband_onset_eV": null, "reflectance_percent": {"450 nm": 50, "550 nm": 60, "633 nm": 70, "650 nm": 71}, "permittivity_at_633_nm": {"ε1": -10, "ε2": 9.3}, "interband_ε2": {"0.5 eV": 82, "0.75 eV": 54, "1 eV": 41, "1.25 eV": 26, "1.5 eV": 19, "2 eV": 8.6, "3 eV": 5.3, "5 eV": 4.9}, "plasmonic_quality_−ε1/ε2_at_633_nm": 1.1, "colour_CIELAB": {"L*": 82, "a*": 2, "b*": 10, "C*": 10}, "sunlight_absorbed_by_an_opaque_piece_percent": 33, "daylight_through_a_10_nm_film_percent": 42, "width_of_hyperbolic_range_eV": 0.0, "absorption_of_a_small_sphere_in_water_um2_per_um3": {"400 to 700 nm": 35, "700 to 1350 nm": 4.7}, "mean_interband_ε2_from_800_to_2500_nm": 41}, "ground_state": {"method": "r²SCAN", "program": "dft", "energy_above_hull_meV_per_atom": 76, "magnetic_order": "none"}, "notes_on_the_results": {"notes": ["The free electrons' plasma energy is 4.07 eV (4.1 across c and 4.0 along c). The mean ε₁ first rises through zero at 3.84 eV, but with an ε₂ of 5.1 that is too damped to count as a plasmon. The lowest zero that is sharp, or has little loss, is the plasmon at 7.54 eV. By axis, the lowest plasmons are: 7.58 eV across c and 7.44 eV (a zero at 3.33 eV is too damped) along c.", "The mean ε₂ of the transitions between bands is already over 1 at 0.3 eV, the lowest energy that is looked at, so no onset is given. A clear window, in which it stays under 1 just above the plasmon, is looked for only where the plasmon lies under 5 eV.", "At 633 nm, depending on the polarisation, it reflects 67% across c and 74% along c, a contrast of 7 points.", "The absorption of a small sphere of it in water has no strong, clear peak between 0.5 and 5 eV, but rises to 75 μm² per μm³ by 5 eV. The sphere's plasmon needs ε₁ near −3.5 and a small ε₂.", "From 3.34 eV to 4.55 eV, ε₁ is negative for one polarisation and positive for another, and that is the widest of several such stretches. But to count as hyperbolic it has to be larger in size than ε₂ in both, and no such range is 0.05 eV wide. Within that stretch it comes nearest at 3.53 eV, where ε is −1.0 + 5.2i across c and 0.82 + 4.2i along c."]}, "run_times": {"this_property": ["r²SCAN single point with independent-particle optics (10 atoms, 256 k-points, 128-point k-mesh for the optics, 166 bands, k·p interpolation between the k-points): 2.2 min on 4 vCPUs (AMD EPYC)."]}}